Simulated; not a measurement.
{"property": "capture of carriers at a defect's level", "host": "α-quartz SiO₂", "formula": "SiO2", "space_group": "P3_221", "defect": "B on a site of Si next to Mg on a site of Si", "symbol": "B_Si–Mg_Si", "level": "(-1/-2)", "method": "Every value is calculated by DFT, and not measured, in our plane-wave PAW DFT code. Each is under its method's name: the screened hybrid HSE06; DD-r²SCAN, which is r²SCAN with a share of 1/ε∞ = 0.417 of unscreened exact exchange; the middle-range hybrid HISS; or plain r²SCAN, whose gap is too narrow. The cell has 144 sites, on r²SCAN's lattice, with one mean-value k-point and smooth cutoffs centred on 510 eV (HSE06 and HISS) and 540 eV (DD-r²SCAN and r²SCAN). Each charge's start came from a search of many sites, shapes and spins in r²SCAN and HSE06, on an earlier build. HSE06 relaxed those starts. To find two states that a downhill path joins, one charge's structure is then given the other charge and relaxed. Each method relaxed both states at those spins, and followed each along the line through the minima, with closed shells kept unpolarised. Lower electronic states were searched for at both minima's structures, and not at the other points. The points take a looser SCF tolerance than the default, which moved a test's energy by under 0.2 meV. Where the carrier leaves its orbital on the defect, the difference of the two curves is extended as a straight line. Levels have Kumagai and Oba's correction (Phys. Rev. B 89, 195205), and count from that method's own band edges. The ions beyond the cell are added, as a second vibration that a point charge displaces, to the relaxation energies, Huang–Rhys factors, light, barriers and cross-sections. Cross-sections follow Alkauskas, Yan and Van de Walle (Phys. Rev. B 90, 075202), on each method's anharmonic curves. All take HSE06's electron–phonon coupling with the bands within 26 meV of the edge, uncorrected for the cell's charge, and a point charge's Sommerfeld factor at HSE06's harmonic mean mass. That analysis is by our own code. There is no spin–orbit coupling, dispersion term, vibrational entropy or narrowing of the gap by vibrations.", "lab_check": {"result": "This kind missed most of the marks that were set before it was compared with measurements. Only its levels passed. The figures are HSE06's, mostly for Si, Ge and GaN, and no gate oxide or silicon nitride was checked.", "levels": "Passed in HSE06 and DD-r²SCAN, and missed in the other two. 55 of 57 were found, and missed by 0.13 eV on average (10% of the gap), and by up to 0.67. DD-r²SCAN's missed by 0.13, HISS's by 0.18 and r²SCAN's by 0.28. Differences within a host missed by 0.14 eV, which is 90% of their mean size, though those over 0.2 eV had the right sign in 93% of pairs. The only three in oxides (Ga₂O₃ and ZnO) were all about 0.4 eV too shallow (34 to 71% of their depth). HSE06's gaps of GaN and AlN are 8% too narrow, and the other hybrids' 5 to 16% too wide. Oxides' gaps may be further off.", "relaxation_energies": "Missed. 20 were too large by 0.17 eV on average (53% of the measured mean), as an offset and not a factor, and the other hybrids' were larger still. In GaN about 0.07 eV of that comes from how the measured ones are defined. Changes within a host were good to 28%, and those over 0.1 eV had the right sign in 96% of pairs. Ten phonon energies were 37% too low, largely as they leave out the ions beyond the cell.", "light": "Missed. All 16 energies were too low, by 0.45 eV on average (17%; DD-r²SCAN's missed by 12% and HISS's by 11%) and by up to 1.3 in ZnO, though changes over 0.2 eV within a host all had the right sign. Ten widths in GaN were within 11% on average, but their order was unreliable.", "cross_sections": "Missed badly. 30 of 44 got a value. The 16 that release under three times their relaxation energy were off by a median factor of 10, and by up to 10⁵. The other 14 were off by a median factor of about 6,000, and by up to 10¹⁰ or more, nearly all too low, as were all 7 at attractive centres.", "barriers": "Missed. The cross-sections' own had a value for only 11, which missed by 0.02 eV on average, or as much as their size. Of the 16 classical barriers on the curves, 8 were under 0.1 eV, and the rest were 0.12 to 2.3 eV. So a high barrier or a small cross-section here doesn't show that the real capture is slow."}, "known_error": "A random sample, of 69 levels of 25 defects, was repeated in HSE06 in a cell about twice as large, at one k-point. In gaps over 2 eV the levels moved by 0.3% of the gap on average, the relaxation energies by 1.5% of their mean and the barriers by 5% of theirs. In narrower gaps those were 1.3%, 7% and 27%, the last mostly in a few cases. Cross-sections typically moved under twofold, but at worst by over 10⁵ (in Ge). By the later, fuller set of those repeats, about one in nine distances between the minima, and one in seven Huang–Rhys factors, moved by 10% or more. Searching 26 crossings in all coordinates changed their barriers by about 20% of their mean, and lowered 5 by over 0.1 eV. In a small cell, VASP's HSE06 repeated 172 sums of the two relaxation energies to 0.3% of their mean in the wider gaps, and to 0.5% in the narrower. In one more it ended in another electronic state, and was 55% higher. A barrier that rests on an extended curve is rough. Searching 61 defects again, with three times the random moves, found a lower state at 7 of their 183 stable charges (4%).", "definitions": "Q is the mass-weighted distance along the straight line from the higher charge's minimum (x = 0) to the lower's (x = 1). A charge's relaxation energy is its energy at the other's structure above its own minimum. Its phonon energy is from the cell's curvature along Q about that minimum, and its Huang–Rhys factor counts the phonons in its relaxation. A barrier on the curves is the least classical energy at which the two states meet, with the carrier at its band's edge. Tunnelling or a crossing off the line can make a real activation energy far lower, and a repulsive centre's field adds to it. Marcus's is (released − λ)²/4λ, for the mean relaxation energy λ, where the two are within twofold. A capture is inverted if it releases more than the final charge's relaxation energy. Light's energies are vertical ones, between the level and that band's edge. They're given where they lie in the gap and both charges keep the carrier on the defect, and don't show that it glows. A width is at half height, for a Gaussian. It takes one vibration along the line for all those in the cell, and so is narrower than they would give wherever soft and stiff ones both take part. A cross-section is for direct capture by many phonons alone, into one final structure, and is the coefficient over √(3kT/m), with the density-of-states mass. It leaves out capture through excited or hydrogen-like states, other vibrations, Auger capture and light, so a real one can be far larger. The carrier is taken to be in its band, though many oxides trap holes by themselves. A host's atom between the sites, with an empty site beside it, has sometimes just swung aside by about 1 Å, with its bonds whole. A small v is a vacancy.", "notes_with_values_in_HSE06_unless_they_name_another_method": ["Some of these results are doubtful; see the notes after them."], "band_gap_eV": {"HSE06": 7.82, "DD-r²SCAN": 10.58, "HISS": 8.97, "r²SCAN": 6.61}, "level_above_valence_band_eV": {"HSE06": 3.21, "DD-r²SCAN": 4.6, "HISS": 3.79, "r²SCAN": 2.18}, "distance_between_the_minima_u½Å": {"HSE06": 7.5, "DD-r²SCAN": 7.58, "HISS": 7.59, "r²SCAN": 7.53}, "longest_move_of_an_atom_Å": {"HSE06": 1.13, "DD-r²SCAN": 1.11, "HISS": 1.12, "r²SCAN": 1.16}, "part_of_each_relaxation_energy_from_ions_beyond_the_cell_eV": 0.33, "states": [{"charge": -1, "net_spin_μB": 0, "structure_in_HSE06": "One O lies between the sites, with 1 O at 1.44 Å and 1 Si at 1.67 Å. One B lies 0.56 Å from a 4-fold site of Si, with 3 O at 1.34 to 1.42 Å. One Mg lies on a 4-fold site of Si, with 4 O at 1.85 to 2.40 Å. A 2-fold site of O is empty, 1.01 Å from the O, 2.05 Å from the B and 3.97 Å from the Mg.", "relaxation_energy_eV": {"HSE06": 2.44, "DD-r²SCAN": 3.51, "HISS": 3.27, "r²SCAN": 1.38}, "phonon_energy_meV": {"HSE06": 35, "DD-r²SCAN": 36, "HISS": 36, "r²SCAN": 33}, "Huang_Rhys_factor": {"HSE06": 63.0, "DD-r²SCAN": 92.0, "HISS": 85.0, "r²SCAN": 34.0}}, {"charge": -2, "net_spin_μB": 1, "structure_in_HSE06": "One B lies on a 4-fold site of Si, with 4 O at 1.45 to 1.47 Å. One Mg lies on a 4-fold site of Si, with 4 O at 1.87 to 2.01 Å. Those two atoms are 3.21 Å apart.", "relaxation_is_a_rough_one_from_an_extended_curve_in": "r²SCAN", "relaxation_energy_eV": {"HSE06": 5.68, "DD-r²SCAN": 6.5, "HISS": 6.29, "r²SCAN": 5.41}, "phonon_energy_meV": {"HSE06": 39, "DD-r²SCAN": 42, "HISS": 40, "r²SCAN": 38}, "Huang_Rhys_factor": {"HSE06": 140.0, "DD-r²SCAN": 150.0, "HISS": 150.0, "r²SCAN": 140.0}}], "electron_capture": {"reaction": "B_Si–Mg_Si(-1) + e⁻ → B_Si–Mg_Si(-2)", "centre": "repulsive", "energy_released_eV": {"HSE06": 4.61, "DD-r²SCAN": 5.98, "HISS": 5.18, "r²SCAN": 4.42}, "barrier_on_the_curves_eV": {"DD-r²SCAN": 0.04}, "Marcus's_barrier_eV": {"DD-r²SCAN": 0.05, "HISS": 0.01}, "absorbed_light_that_frees_the_carrier_eV": {"HSE06": 7.05, "DD-r²SCAN": 9.49, "HISS": 8.46, "r²SCAN": 5.81}, "doubts_on_the_cross_section": "In HSE06, DD-r²SCAN, HISS and r²SCAN the curves cross close to the minimum at which the coupling was taken, where a coupling that is linear in the move vanishes, so the cross-section may be off tenfold or more, mostly by being too small. A point charge overstates the repulsion of so heavy or weakly screened a carrier.", "direct_multiphonon_cross_section_at_300_K_cm²": {"HSE06": 2.2e-23, "DD-r²SCAN": 2.7e-22, "HISS": 2.3e-23, "r²SCAN": 8.1e-23}, "its_range_among_the_hybrids_in_decades": 1.1, "in_HSE06": {"coupling_eV_per_u½Å": 0.011, "coupling_taken_at": "B_Si–Mg_Si(-1)", "Sommerfeld_factor_at_300_K": 3.5e-05, "coefficient_at_300_K_cm³_per_s": 3.7e-16, "cross_section_cm²": {"150 K": "under 1e-24", "450 K": 3.4e-22}, "its_activation_energy_near_300_K_eV": 0.19}}, "hole_capture": {"reaction": "B_Si–Mg_Si(-2) + h⁺ → B_Si–Mg_Si(-1)", "centre": "attractive", "energy_released_eV": {"HSE06": 3.21, "DD-r²SCAN": 4.6, "HISS": 3.79, "r²SCAN": 2.18}, "barrier_on_the_curves_eV": {"HSE06": "not found, as the level stops moving", "DD-r²SCAN": "not found, as the level stops moving", "HISS": "not found, as the level stops moving", "r²SCAN": "not found, as the level stops moving"}, "Marcus's_barrier_eV": {"DD-r²SCAN": 0.01, "HISS": 0.05}, "emitted_light_eV": {"HSE06": 0.77, "DD-r²SCAN": 1.09, "HISS": 0.52, "r²SCAN": 0.8}, "no_cross_section": "The curves give none."}, "agreement_between_methods": {"the_level_lies": {"in the gap's lower half": "HSE06, DD-r²SCAN, HISS and r²SCAN"}, "the_electron's_capture_is": {"not inverted": "HSE06, DD-r²SCAN, HISS and r²SCAN"}, "the_hole's_capture_is": {"inverted": "HSE06, DD-r²SCAN, HISS and r²SCAN"}, "range_of_λ_among_the_hybrids_as_percent_of_its_mean": 21}, "atoms_in_HSE06": {"orbital_that_takes_the_carrier": "By Löwdin's projections at x = 0.5 and one k-point, which can make like atoms differ, it has 51% on O4 (mostly p) and 39% on O1 (mostly p), and 0% on the half of the atoms that is furthest from the defect.", "bonds_and_near_distances_that_change_most_Å_from_-1_to_-2": ["O1–O4 1.440 → 2.309", "O1–B1 2.230 → 1.458", "O4–Mg1 2.405 → 2.008", "O3–B1 1.338 → 1.452", "O2–B1 1.337 → 1.445", "O1–Si1 1.673 → 1.593"], "columns": "atom | place at x = 0, in Å from the defect's middle | move to x = 1, in Å | moments at x = 0 and 1, in μB | Bader charges likewise", "nearest_atoms": ["B1 | -0.06 -0.20 1.33 | -0.07 0.40 -0.38 | 0.00 0.02 | 2.43 2.45", "Mg1 | 0.75 -2.16 -0.93 | 0.08 -0.07 0.00 | 0.00 0.02 | 1.76 1.75", "O1 | -0.12 0.94 -0.58 | -0.43 0.50 0.92 | 0.00 0.05 | -0.81 -1.62", "O2 | 1.23 0.09 1.54 | 0.02 0.20 -0.16 | 0.00 0.00 | -1.65 -1.65", "O3 | -0.96 -0.44 2.29 | 0.01 0.16 -0.24 | 0.00 0.05 | -1.65 -1.62", "O4 | -0.51 -0.32 -0.02 | 0.18 -0.49 -0.09 | 0.00 0.83 | -0.88 -0.92", "Si1 | -1.41 1.85 -1.14 | -0.02 0.12 0.26 | 0.00 0.00 | 3.33 3.34", "O5 | 1.81 -1.55 -2.31 | 0.03 -0.06 -0.06 | 0.00 0.01 | -1.66 -1.66", "O6 | -0.40 -3.47 -1.58 | 0.07 -0.09 0.01 | 0.00 0.00 | -1.66 -1.66", "O7 | 1.78 -2.77 0.52 | 0.15 -0.04 -0.04 | 0.00 0.00 | -1.66 -1.65", "O8 | -2.10 2.82 -0.06 | -0.29 0.35 -0.28 | 0.00 0.00 | -1.68 -1.68"]}, "curves_in_HSE06": {"columns": "x | Q in u½Å | the cell's energy in eV above its own minimum, of B_Si–Mg_Si(-1) | of B_Si–Mg_Si(-2). Brackets mark a point that the curve leaves out, as one charge's electrons are changing their state there or before it, and a dash one that wasn't obtained.", "points": ["-0.55 | -4.13 | 2.588 | –", "-0.40 | -3.00 | 1.390 | –", "-0.26 | -1.96 | 0.599 | (6.286)", "-0.13 | -0.99 | 0.154 | (5.808)", "0.00 | 0.00 | 0.000 | 5.344", "0.10 | 0.75 | 0.082 | 4.800", "0.20 | 1.50 | 0.308 | 4.086", "0.30 | 2.25 | 0.642 | 3.294", "0.40 | 3.00 | 1.042 | 2.514", "0.50 | 3.75 | 1.456 | 1.804", "0.60 | 4.50 | 1.787 | 1.198", "0.70 | 5.25 | 1.972 | 0.708", "0.80 | 6.00 | 2.053 | 0.339", "0.90 | 6.75 | 2.065 | 0.094", "1.00 | 7.50 | 2.105 | 0.000", "1.13 | 8.44 | 2.353 | 0.181", "1.23 | 9.19 | 2.792 | 0.613", "1.34 | 10.02 | (3.572) | 1.402", "1.45 | 10.90 | (4.753) | 2.599"]}, "host_crystal": {"primitive_cell_Å": ["4.9192 0.0000 0.0000", "-2.4596 4.2602 0.0000", "0.0000 0.0000 5.4160"], "supercell_matrix": [[-2, 1, 0], [-2, -3, 0], [2, 1, 2]], "nearest_image_Å": 13, "means_over_directions_in_r²SCAN": {"optical_permittivity": 2.4, "static_permittivity": 4.5, "mean_longitudinal_optical_phonon_meV": 124}, "masses_of_one_band_and_valley_in_HSE06": {"electron": {"density_of_states": 0.49, "harmonic_mean": 0.49}, "hole": {"density_of_states": 4.2, "harmonic_mean": 3.0}}}, "notes_on_the_results": {"notes_with_values_in_HSE06_unless_they_name_another_method": ["This B_Si–Mg_Si(-1) lies 0.18 eV above the lowest that was found at that charge, and so is metastable. The level between the two charges' lowest states is at 3.39 eV from the valence band's edge.", "At the other charge's structure B_Si–Mg_Si(-1) has a lower electronic state than the one whose values are given: by 1.12 eV in HSE06 (net spin 2 μB), 1.99 eV in DD-r²SCAN (net spin 2 μB), 1.57 eV in HISS (net spin 2 μB) and 0.77 eV in r²SCAN (net spin 2 μB).", "In HSE06, DD-r²SCAN, HISS and r²SCAN the level stops moving along the line before it reaches the valence band. An excited state, which an extended curve may follow, or other motions could still take it there, so this doesn't show that holes are captured slowly.", "In HSE06, DD-r²SCAN and HISS an atom moves by over 0.6 Å, so one straight vibration describes the change only roughly.", "In r²SCAN a curve has a hump between the minima, so the straight line is a poor path, and its barriers, phonon energies and cross-sections may be far off.", "A level that involves a strongly relaxed state can depend on the cell. "]}, "run_times": ["HSE06 relaxation and search for lower electronic states in our DFT code, 4 runs (144 atoms): 22 to 39 s each on one H100.", "HSE06 in our DFT code: both charges' relaxations, the points of both curves, and the searches for lower electronic states (144 atoms): 187 s on one H100.", "HSE06 relaxation of the perfect supercell, and band edges in the primitive cell, in our DFT code (144 atoms): 15 s on one H200.", "HSE06 electron–phonon couplings with the band edges in our DFT code (144 atoms): 54 s on one H100.", "DD-r²SCAN in our DFT code: both charges' relaxations, the points of both curves, and the searches for lower electronic states (144 atoms): 435 s on one H100.", "DD-r²SCAN relaxation of the perfect supercell, and band edges in the primitive cell, in our DFT code (144 atoms): 14 s on one H200.", "HISS in our DFT code: both charges' relaxations, the points of both curves, and the searches for lower electronic states (144 atoms): 309 s on one H100.", "HISS relaxation of the perfect supercell, and band edges in the primitive cell, in our DFT code (144 atoms): 24 s on one H200.", "r²SCAN in our DFT code: both charges' relaxations, the points of both curves, and the searches for lower electronic states (144 atoms): 848 s on 32 vCPUs (AMD EPYC 9755).", "r²SCAN relaxation of the perfect supercell, and band edges in the primitive cell, in our DFT code (144 atoms): 10 s on 32 vCPUs (AMD EPYC)."]}